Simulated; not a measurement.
{"formula": "MgSn4Te5", "space_group": "R-3m", "property": "core-level shift in X-ray photoemission", "of": {"line": "Sn 3d", "reference": "white tin, in space group 141"}, "method": {"name": "r²SCAN without spin–orbit coupling, with a core electron lifted to the Fermi level on one atom in a supercell of 160 atoms, and the valence electrons relaxed (ΔSCF). Our own script subtracts the reference crystal's result", "program": "VASP 6.6.1", "known_error": "In our tests on 43 lines of metals it missed the measured shifts by 0.3 eV on average, and Pd's and Pt's in intermetallics were about 0.6 too high."}, "notes": ["The sites of Sn are numbered as the structure lists them, and a value without a site is the mean over its atoms.", "A positive shift is a higher binding energy than the reference's. The initial-state part is from the level's depth in the ground state, and the screening part is positive where the hole is screened less well than in the reference. Satellites, vibrations and surfaces are left out.", "The level's depth is from the crystal's own cell, and the screening part from two runs of the supercell with the same settings, with the hole and without. There the hole's atom is a species of its own, and the others may have softer PAW files.", "The reference was calculated at its measured structure."], "caution": "The crystal's structure or ground state is in some doubt; see the notes after the results.", "structure": {"cell": {"a": 4.434, "c": 54.104}, "sites": [["Mg", "3a", 0, 0, 0], ["Sn", "6c", 0, 0, 0.2007], ["Sn", "6c", 0, 0, 0.3981], ["Te", "3b", 0, 0, 0.5], ["Te", "6c", 0, 0, 0.0985], ["Te", "6c", 0, 0, 0.3037]], "relaxed_in": "r²SCAN+rVV10", "starting_structure": "a calculated one from the Alexandria database"}, "values": {"binding_energy_from_the_fermi_level_eV": 486.12, "binding_energy_shift_eV": 1.22, "initial_state_part_eV": 0.79, "screening_part_eV": 0.43, "binding_energy_from_the_fermi_level_by_site_eV": {"Sn1": 486.1, "Sn2": 486.14}, "binding_energy_shift_by_site_eV": {"Sn1": 1.2, "Sn2": 1.24}, "initial_state_part_by_site_eV": {"Sn1": 0.79, "Sn2": 0.79}, "screening_part_by_site_eV": {"Sn1": 0.41, "Sn2": 0.45}, "counted_from": "the Fermi level", "reference_counted_from": "the Fermi level"}, "ground_state": {"method": "r²SCAN+rVV10", "program": "our DFT code", "energy_above_hull_meV_per_atom": 26, "magnetic_order": "none"}, "notes_on_the_results": {"notes": ["The remaining notes are on the crystal's structure and ground state.", "The ground state's bands, in r²SCAN+rVV10, touch or overlap only slightly, and that functional can close a real gap."]}, "run_times": {"this_property": ["VASP, r²SCAN ground state with its core levels, 2 runs: 51 s (2 atoms, 4,320 k-points) and 2.3 min (10 atoms, 361 k-points) on 16 vCPUs (AMD EPYC).", "VASP, r²SCAN ΔSCF core-level binding energy from a ground state and a core-hole run, 3 runs: from 2.8 min (32 atoms, 3×3×3 k-mesh) to 78 min (160 atoms, 9 k-points) on 16 vCPUs (AMD EPYC), summing to 2.3 h.", "Together these used 38 vCPU-hours.", "Its runs, timed or not, include those on its reference."]}}